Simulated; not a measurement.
{"formula": "KBPO4F", "space_group": "Cc", "property": "Seebeck coefficient against doping and temperature", "of": {"carriers": "electrons"}, "method": {"name": "Boltzmann equation at a constant relaxation time, on r²SCAN's bands with spin–orbit coupling", "program": "Our DFT code and BoltzTraP2 26.3.1", "known_error": "In our only tests with gaps over 1 eV in r²SCAN, on three oxides and TiCoSb, whose gaps reach 2.2 eV, it fell short of all 14 measured coefficients, typically by a third. Our checks add no k-points between the lines that a note describes, so a value can occasionally be off by several times what they show, above all where many bands cross near an edge, as in a supercell."}, "notes": ["Each mass is that of one parabolic band with as many electrons and the same conductivity or Seebeck coefficient.", "The values without an axis are for grains of all orientations side by side. In so low a symmetry the axes are the conductivity's principal ones, which are found anew at each doping and temperature.", "While one sign of carrier conducts, the coefficient depends on how the relaxation time changes with energy, and not on its length. The second set of values has scattering in proportion to the density of states, which in doped crystals missed measurements by more, nearly always falling short, and sometimes had the wrong sign.", "The highest power factor is sought among the dopings of 10¹⁷ to 10²¹ per cm³ that give the coefficient the carriers' own sign, and leave the Fermi level within 0.5 eV of the gap.", "Doping only moves the Fermi level in the static crystal's bands, which is crude at 10²¹ per cm³. Phonon drag and polarons are left out, and whether the crystal can be so doped or so heated isn't calculated.", "The remaining notes are on the crystal's structure and ground state.", "The gap in r²SCAN is typically 20 to 30% too narrow, by our tests."], "caution": "Some of these results are doubtful; see the notes after them.", "values": {"net_doping_per_cm3": [1e+18, 1e+19, 1e+20, 1e+21], "seebeck_coefficient_microvolt_per_K": {"300 K": [-420, -228, -76, null], "600 K": [-510, -314, -136, null], "900 K": [-564, -367, -180, null]}, "seebeck_coefficient_with_scattering_by_density_of_states_microvolt_per_K": {"300 K": [-375, -186, -52, null], "600 K": [-464, -269, -100, null], "900 K": [-516, -319, -138, null]}, "seebeck_coefficient_by_axis_microvolt_per_K": {"best conducting": {"300 K": [-419, -228, -77, null], "600 K": [-511, -315, -137, null], "900 K": [-565, -368, -182, null]}, "second": {"300 K": [-420, -228, -76, null], "600 K": [-510, -314, -136, null], "900 K": [-563, -366, -179, null]}, "third": {"300 K": [-420, -228, -76, null], "600 K": [-510, -314, -136, null], "900 K": [-563, -366, -180, null]}}, "conductivity_over_relaxation_time_1e18_per_ohm_m_s": {"300 K": [0.049, 0.49, 4.8, null], "600 K": [0.048, 0.48, 4.7, null], "900 K": [0.047, 0.47, 4.7, null]}, "conductivity_over_relaxation_time_by_axis_1e18_per_ohm_m_s": {"best conducting": {"300 K": [0.052, 0.52, 5.1, null], "600 K": [0.051, 0.51, 5.0, null], "900 K": [0.05, 0.5, 5.0, null]}, "second": {"300 K": [0.048, 0.48, 4.7, null], "600 K": [0.047, 0.47, 4.6, null], "900 K": [0.046, 0.46, 4.5, null]}, "third": {"300 K": [0.047, 0.47, 4.6, null], "600 K": [0.046, 0.46, 4.5, null], "900 K": [0.045, 0.45, 4.5, null]}}, "fermi_level_above_the_conduction_band_bottom_eV": {"300 K": [-0.06, 0.01, 0.13, null], "600 K": [-0.18, -0.05, 0.12, null], "900 K": [-0.31, -0.13, 0.09, null]}, "conductivity_mass_in_electron_masses": {"300 K": [0.57, 0.57, 0.59, null], "600 K": [0.58, 0.58, 0.6, null], "900 K": [0.59, 0.6, 0.6, null]}, "seebeck_mass_in_electron_masses": {"300 K": [0.56, 0.56, 0.57, null], "600 K": [0.57, 0.57, 0.58, null], "900 K": [0.58, 0.58, 0.58, null]}, "highest_power_factor_over_relaxation_time_1e10_W_per_m_K2_s": {"300 K": 3.2, "600 K": 8.8, "900 K": 16}, "doping_at_that_power_factor_per_cm3": {"300 K": 4e+19, "600 K": 1e+20, "900 K": 2e+20}, "seebeck_coefficient_at_that_power_factor_microvolt_per_K": {"300 K": -130, "600 K": -131, "900 K": -133}, "gap_of_these_bands_eV": 7.08}, "structure": {"cell": {"a": 4.303, "b": 7.906, "c": 12.104, "beta": 90.33}, "sites": [["K", "4a", 0, 0.1511, 0], ["B", "4a", 0.096, 0.1602, 0.6992], ["P", "4a", 0.089, 0.4832, 0.7798], ["O", "4a", 0.2401, 0.3203, 0.7312], ["O", "4a", 0.3383, 0.0315, 0.6915], ["O", "4a", 0.3538, 0.3824, 0.2774], ["O", "4a", 0.4724, 0.0308, 0.3946], ["F", "4a", 0.4706, 0.3261, 0.0907]], "relaxed_in": "r²SCAN", "starting_structure": "a calculated one from the Materials Cloud three-dimensional crystals database, as copied in the data set Massive Atomic Diversity"}, "ground_state": {"method": "r²SCAN", "program": "our DFT code", "energy_above_hull_meV_per_atom": 0, "magnetic_order": "none"}, "notes_on_the_results": {"notes": ["The bands have a gap of 7.08 eV, against a gap of 7.08 eV without spin–orbit coupling.", "The sums count the calculated bands' states within 1.2 eV of the band edges, with BoltzTraP2's limit on the Fermi function's argument (fd._FD_XMAX) set to 60. For the second set, our script finds the mean squared velocity at each energy in bins of 0.005 meV, on up to eight randomly shifted k-meshes.", "BoltzTraP2 interpolated the bands from 471 k-points that symmetry leaves distinct, and misses further points near the edges by about 1 meV. The crystal's lattice planes lie up to 12.1 Å apart, so each k-point near a band edge was put on a line of 12 across the zone, at right angles to those planes. As a check, the sums were repeated with lines of half as many, and with a Fourier series that is smoother from one line to the next, each time with other random shifts. That changes the given tables of Seebeck coefficients and conductivities by 3% or less, with a coefficient's size taken as at least 86 μV/K and at most 500.", "A null Seebeck coefficient at one doping is where the Fermi level would lie over 0.5 eV beyond the gap, which wasn't calculated.", "The remaining notes are on the crystal's structure and ground state.", "An estimate puts this formula's other structure higher. It rests on a stored DFT result in VASP's r²SCAN, shifted by a fit to the scale of our DFT code's r²SCAN. Only the shift depends on a structure that a learned potential relaxed."]}, "run_times": {"this_property": ["Our DFT code, r²SCAN+SOC single point with band energies, 3 runs (16 atoms, 48 k-points): from 20 s (bands at 70 k-points) to 55 s (bands at 72 k-points) on 16 vCPUs, summing to 1.8 min.", "Our DFT code, r²SCAN+SOC single point with band energies, 2 runs (16 atoms, 48 k-points, bands at 172 k-points): 2.2 to 2.6 min each on 16 vCPUs (Intel Xeon).", "BoltzTraP2, band interpolation and Boltzmann transport, 3 runs (16 atoms, 16 bands): from 31 s (300 irreducible k-points) to 33 s (471 irreducible k-points) on 4 vCPUs (AMD EPYC), summing to 96 s.", "Together these used 1.9 vCPU-hours."]}}